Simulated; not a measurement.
{"formula": "Co3Te4", "space_group": "Fd-3m", "property": "band gap", "method": {"name": "HSE06, without phonons or spin–orbit coupling", "program": "dft", "known_error": "In our tests on 44 magnetic insulators of 3d metals, HSE06 missed the measured gap, mostly an edge of absorption, by 0.7 eV on average, and was usually too wide."}, "notes": ["Spin–orbit coupling, which is left out, may narrow or close this gap.", "In our tests on 257 tellurides, it took 0.2 eV off the gap in the median, and up to 0.6.", "HSE06's band edges were sought on its k-mesh, at points where the ground state's bands lie at or near their edges, and where its own levels pointed to a narrower gap. So a place that symmetry doesn't fix is usually taken from those bands, and is only rough.", "HSE06 can open a false gap in a magnetic chalcogenide, pnictide or intermetallic compound of V, Cr, Fe, Co or Ni that is really a metal, or make a real gap far too wide: in one of our tests three times the measured one.", "HSE06 with spin–orbit coupling isn't set up here for magnets.", "Coordinates of k are in the reciprocal axes of the conventional cell.", "The remaining notes are on the crystal's structure and ground state.", "r²SCAN can give a metal moments that are too large, or that the real one lacks, and can choose the wrong order.", "r²SCAN puts the magnetic metals Cr, Fe and Co too low in energy beside many of their compounds, so this crystal's energy above the hull may be too high."], "caution": "The crystal's structure or ground state is in some doubt; see the notes after the results.", "values": {"band_gap_eV": 0.52, "gap_type": "indirect", "valence_top_at": "near k = (0.25, 0.25, 0.25)", "conduction_bottom_at": "X", "least_direct_gap_eV": 1.14, "least_direct_gap_at": "near k = (0.75, 0.25, 0.25)", "band_gap_with_spin_orbit_eV": null}, "structure": {"origin_choice": 2, "cell": {"a": 10.703}, "sites": [["Co", "8a", 0.125, 0.125, 0.125], ["Co", "16d", 0.5, 0.5, 0.5], ["Te", "32e", 0.2614, 0.2614, 0.2614]], "relaxed_in": "r²SCAN", "starting_structure": "a calculated one from the Alexandria database"}, "ground_state": {"method": "r²SCAN", "program": "dft", "energy_above_hull_meV_per_atom": 58, "band_gap_eV": 0.0, "band_gap_with_spin_orbit_eV": 0.0, "magnetic_order": "antiferromagnetic"}, "notes_on_the_results": {"notes": ["The structure was relaxed as a metal's, since r²SCAN leaves it no gap.", "The remaining notes are on the crystal's structure and ground state.", "Another structure of this formula, one built by analogy with a form of Ni₃Te₄, in space group C2/m, lies 6 meV per atom below the crystal.", "Spin–orbit coupling takes the ground state's density of states at the Fermi level from 0.25 to 0.30 per eV per atom."]}, "run_times": {"this_property": ["HSE06 single point with band energies, 2 runs (14 atoms, 4×4×4 k-mesh, spin-polarised): 1.9 min (bands at 1 k-point) and 2.5 min (bands at 3 k-points) on 16 vCPUs (Intel Xeon).", "HSE06 single point with band energies (14 atoms, 4×4×4 k-mesh, bands at 3 k-points, spin-polarised): 4.1 min on 32 vCPUs (Intel Xeon).", "PBEsol+U single point, 4 runs (14 atoms, 2×2×2 k-mesh, spin-polarised): 10 to 50 s each on 4 vCPUs (Intel Xeon), summing to 97 s.", "PBEsol+U search for the lowest filling of the orbitals (14 atoms, 2×2×2 k-mesh, spin-polarised, light settings): 4.0 min on 4 vCPUs (Intel Xeon).", "PBEsol+U single point, 2 runs (14 atoms, 2×2×2 k-mesh, spin-polarised): 32 s to 4.3 min each on 4 vCPUs (Intel Xeon).", "Together these used 4.0 vCPU-hours."]}}